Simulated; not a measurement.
{"formula": "Mg6IrZn", "space_group": "I4/mmm", "property": "relaxed structure and formation energy", "method": {"name": "r²SCAN", "program": "dft", "known_error": "On alloys and other crystals with few anions or none in our tests, it missed measured formation enthalpies by 0.05 eV per atom and volumes by 1.5% on average. Its competing phases and elements may have used any of our builds. Put on one zero, their energies agreed within 0.13 meV per atom in nine of ten, but about one magnetic run in fifty ended in another state."}, "notes": ["A learned potential took the relaxation's first steps, and DFT finished it. No distortion of lower symmetry was looked for, except any that an order of spins or orbitals brings, so the crystal may be unstable against one.", "The values with spin–orbit coupling rest on a further run, with no atom moved. All the others leave it out.", "The hull is built from a list of measured and predicted phases of these elements, in the same method. Most of those were relaxed by a learned potential and then loosely by DFT, which in a few left the potential's cell as it was.", "In our tests the cohesive energies of 22 transition metals missed by 0.4 eV per atom on average, and a compound carries its elements' errors in proportion.", "The states at the Fermi level are averaged over about 0.1 eV.", "A label such as Mg1 counts that element's sites, in the structure's order.", "The formation energy is relative to hcp Mg, fcc Ir and hcp Zn.", "Our list of phases has no other structure of this formula, so none was compared."], "structure": {"cell": {"a": 4.526, "c": 14.634}, "sites": [["Mg", "4e", 0, 0, 0.2438], ["Mg", "8g", 0, 0.5, 0.1039], ["Ir", "2a", 0, 0, 0], ["Zn", "2b", 0, 0, 0.5]], "relaxed_in": "r²SCAN", "before_relaxation": {"source": "a calculated one from the Alexandria database", "space_group": "I4/mmm", "cell": {"a": 4.588, "c": 14.517}, "sites": [["Mg", "4e", 0, 0, 0.2431], ["Mg", "8g", 0, 0.5, 0.1049], ["Ir", "2a", 0, 0, 0], ["Zn", "2b", 0, 0, 0.5]]}}, "values": {"formation_energy_eV_per_atom": -0.159, "energy_above_hull_meV_per_atom": 78, "cohesive_energy_eV_per_atom": 2.52, "band_gap_eV": 0.0, "states_at_fermi_level_per_eV_per_atom": 0.28, "unenhanced_sommerfeld_coefficient_mJ_per_K2_per_mol_of_atoms": 0.66, "density_g_per_cm3": 4.47, "volume_Å3_per_atom": 18.73, "magnetic_order": "none", "formation_energy_with_spin_orbit_eV_per_atom": -0.151, "band_gap_with_spin_orbit_eV": 0.0, "states_at_fermi_level_with_spin_orbit_per_eV_per_atom": 0.28, "dimensions_of_bonding": 3, "is_polar": false, "nearest_neighbours_Å": {"Mg–Ir": 2.73, "Mg–Zn": 2.73, "Mg–Mg": 3.04}, "neighbours": {"Mg1": "12 Mg (4 at 3.05, 4 at 3.18 and 4 at 3.21 Å)", "Mg2": "2 Ir at 2.73 Å, 2 Zn at 2.73 Å and 9 Mg at 3.04 to 3.20 Å", "Ir": "8 Mg at 2.73 Å [cube]", "Zn": "8 Mg at 2.73 Å [cube]"}, "shortest_distances_of_other_pairs_Å": {"Ir–Zn": 3.2}, "lowest_mixture_of_other_formulas": [{"formula": "Mg44Ir7", "space_group": "F-43m", "share_of_atoms": 0.787, "formation_energy_eV_per_atom": -0.228, "structure_is_from": "the Materials Project"}, {"formula": "MgZn2", "space_group": "P6_3/mmc", "share_of_atoms": 0.111, "formation_energy_eV_per_atom": -0.165, "structure_is_from": "the Materials Project"}, {"formula": "Mg2IrZn3", "space_group": "R-3m", "share_of_atoms": 0.102, "formation_energy_eV_per_atom": -0.386, "structure_is_from": "Alexandria"}], "energy_above_that_mixture_meV_per_atom": 78}, "notes_on_the_results": {"notes": ["No lower state came from starting with parallel or opposed spins."]}, "run_times": {"relaxation_and_ground_state": ["The learned potential PET-MAD, first guess at the structure, which DFT may not use (8 atoms): 11 s on 4 vCPUs (Intel Xeon).", "r²SCAN single point, 8 runs: from 6 s (8 atoms, 243 k-points, light settings) to 18 s (16 atoms, 128 k-points, spin-polarised, light settings) on 4 vCPUs (Intel Xeon), summing to 78 s.", "r²SCAN single point, 2 runs (16 atoms, spin-polarised, light settings): 7 s (128 k-points) and 10 s (144 k-points) on 16 vCPUs (AMD EPYC).", "r²SCAN relaxation (8 atoms, 243 k-points, 5 steps): 18 s on 4 vCPUs (Intel Xeon).", "r²SCAN single point with band energies (8 atoms, 288 k-points, bands at 153 k-points): 15 s on 4 vCPUs (Intel Xeon).", "r²SCAN single point with density of states (8 atoms, 147 k-points, 1,176-point k-mesh for the density of states): 11 s on 4 vCPUs (Intel Xeon).", "r²SCAN+SOC single point with density of states (8 atoms, 147 k-points, 1,176-point k-mesh for the density of states): 13 s on 16 vCPUs (AMD EPYC).", "Together these used 17 vCPU-minutes."]}}